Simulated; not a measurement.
{"formula": "HgIn4P4S", "space_group": "R3m", "property": "point defect", "of": {"defect": "N on S's site"}, "method": {"name": "r²SCAN+rVV10 supercell at one k-point, searched from several starting structures in PBEsol, corrected for its size, and set against HSE06's band edges", "program": "VASP 6.6.1, with our DFT code for the band edges and the permittivity, and pydefect 0.10.1 for the correction", "known_error": "Twenty-four acceptors' levels were 0.26 eV from measured ones on average, and mostly too deep; formation energies were 0.5 eV off for Schottky and Frenkel pairs, nearly all in halides, and a like calculation of neutral oxygen vacancies was 0.8 eV off."}, "notes": ["Charges from +1 to −1 were calculated, in a supercell of 70 atoms whose images lie 11.0 Å apart. There, at one mean-value k-point, away from Γ, VASP relaxed ten defect structures with PBEsol, and then, with r²SCAN+rVV10, the best at each charge that the defect held. A relaxation stops, often at its first step in the second functional, once it is predicted to gain under 4 meV more in the first or 8 meV in the second, and that gain is counted. One that runs out of steps may have up to 50 meV left. The size correction (after Kumagai and Oba) uses a static permittivity of 13.1 to 15.1 by axis.", "N₂ is taken as no richer than at 1000 K and 1 bar, and all else is at 0 K.", "Only the nearest neighbours are listed, so longer bonds may be left out.", "The remaining notes are on the crystal's structure and ground state.", "Without spin–orbit coupling, a narrow gap in r²SCAN+rVV10 of a compound of Sb, Te, Hg or Tl can be too wide as well as too narrow."], "values": {"host_band_gap_eV": 1.17, "stable_charges": [0, -1], "transition_levels": [{"charges": "0/-1", "above_valence_band_eV": 0.04, "below_conduction_band_eV": 1.13, "kind": "shallow acceptor"}], "formation_energy_with_fermi_level_at_valence_band_top_eV": {"+1": 3.74, "0": 3.67, "-1": 3.71}, "formation_energy_with_fermi_level_in_mid_gap_eV": 3.12, "growth_for_these_energies": {"favours_the_defect": "most", "chemical_potentials_from_elements_at_0_K_eV": {"N": -1.03, "S": -0.82}, "in_equilibrium_with": ["the phases into which the crystal would decompose, in its place", "N₂ gas at 1000 K and 1 bar", "elemental P", "solid InP from the Materials Project", "solid In₂S₃ from the Materials Project"]}}, "structure": {"cell": {"a": 4.158, "c": 51.099}, "sites": [["Hg", "3a", 0, 0, 0], ["In", "3a", 0, 0, 0.1974], ["In", "3a", 0, 0, 0.3976], ["In", "3a", 0, 0, 0.5969], ["In", "3a", 0, 0, 0.7975], ["P", "3a", 0, 0, 0.0481], ["P", "3a", 0, 0, 0.2474], ["P", "3a", 0, 0, 0.4477], ["P", "3a", 0, 0, 0.8475], ["S", "3a", 0, 0, 0.6455]], "relaxed_in": "r²SCAN+rVV10", "starting_structure": "a calculated one, made by putting other elements into a structure from the Materials Project or the Crystallography Open Database and relaxing it with the learned potential PET-OMat"}, "ground_state": {"method": "r²SCAN+rVV10", "program": "our DFT code", "energy_above_hull_meV_per_atom": 26, "magnetic_order": "none"}, "notes_on_the_results": {"notes": ["Aligned by the mean electrostatic potential, HSE06's valence-band top lies 0.24 eV below r²SCAN+rVV10's, and its conduction-band bottom 0.16 eV above r²SCAN+rVV10's, whose gap is 0.77 eV with the supercell's settings. These values leave out spin–orbit coupling, which narrows the ground state's gap by 0.04 eV. Unless it is said below, a deep level stays put while those edges move, so its depth changes by that edge's shift.", "The level (0/−1) is shallow: no deeper state of its hole was found by a search that began in PBEsol, and a hydrogen-like model with a calculated band mass of 0.54 free-electron masses binds it by roughly 0.035 eV. No positive state was found to be stable in the gap (though the crossing (+1/−1) lies only 0.02 eV inside the valence band).", "At a charge of −1, it has 1 In at 2.12 Å and 3 Hg at 2.25 Å, where S had 1 In at 2.48 Å and 3 Hg at 2.63 Å.", "At a charge of +1 it or the atoms near it can rearrange, but the best such structure that was found misses being stable by 0.07 eV where it comes nearest: it has 1 S at 1.76 Å, 1 In at 2.21 Å and 2 Hg at 2.26 to 2.53 Å, where S had 1 In at 2.48 Å and 3 Hg at 2.63 Å (of which 1 Hg is now 4.34 Å away), and lies 1.3 Å off the site, and one S atom has moved 1.2 Å towards the defect's site.", "These energies put the crystal 26 meV per atom above its competing phases of other formulas, which is within the functional's error, so it is taken as level with them, which narrows the chemical potentials' range or fixes them."]}, "run_times": {"this_property": ["Our DFT code, r²SCAN single point, 2 runs (10 atoms): 12 s (49 k-points) and 19 s (196 k-points) on 4 vCPUs (AMD EPYC).", "Our DFT code, r²SCAN single point with band energies, 2 runs (10 atoms, 121 k-points): 11 s (bands at 3 k-points) and 28 s (bands at 72 k-points) on 4 vCPUs (AMD EPYC).", "Our DFT code, HSE06 single point with band energies (10 atoms, 100 k-points, bands at 1 k-point): 29 min on 16 vCPUs (AMD EPYC).", "Our DFT code, r²SCAN single point with band energies (10 atoms, 100 k-points, bands at 4 k-points): 9 s on 4 vCPUs (AMD EPYC).", "Our DFT code, r²SCAN DFPT Γ-point phonons, permittivity and Born charges with their ground state (10 atoms, 121 k-points, 800-point k-mesh for the density and further k-points of its own for the field's response): 1.8 min on 16 vCPUs (AMD EPYC).", "pydefect, finite-size charge corrections, 9 runs: 2 to 4 s each on 4 vCPUs (Intel Xeon), summing to 29 s.", "Its runs, timed or not, include those on the perfect crystal, and any on an element, but not those behind its hull of competing phases."]}}